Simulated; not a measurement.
{"stack_from_the_bottom_up": "Mo(110) | about 3 H atoms per nm² | Mo(110)", "subject": "The electrical resistance and the adhesion of a join that holds foreign atoms, such as an etch, a precursor or the air leaves, as at the floor of a via in a chip's wiring.", "series": ["Conductors on both sides of about 3 H atoms per nm² (what changes is the conductor)", "H between two crystals of Mo(110) (what changes is its amount)", "About 3 foreign atoms per nm² between two crystals of Mo(110) (what changes is their element)"], "method": {"structure": "Plane-wave PAW r²SCAN in our DFT code, at 0 K, with a smooth cutoff centred on 510 eV and no spin–orbit coupling. The slab has 82 atoms and 56 Å², with vacuum beyond it and a dipole correction. Its crystals share one plane lattice, at which each bulk was relaxed along the normal. Each lead's outer planes keep that bulk's spacing, and the upper ones move as one block. The rest was relaxed with 14 k-points in the plane and 0.2 eV of Gaussian smearing, without spin.", "search": "The learned potentials PET-MAD-XS and PET-MAD proposed forms, in 720 relaxations and short anneals. Those varied each crystal's translation and twin, the foreign atoms' places, and the number of each lead's atoms at its face (by whole formula units), which come from or go to its bulk. 4 of 4 independent searches ended within 0.01 J/m² of PET-MAD's lowest. r²SCAN relaxed 13 forms, and the lowest that kept both leads' crystals whole is given. The faces, their orientation and the repeat were chosen, and the foreign atoms were kept at the join and from forming a gas's molecules, so their loss wasn't tried.", "resistance": "Landauer transmission at zero bias between two semi-infinite perfect crystals, from plane-wave PAW DFT in our DFT code, in r²SCAN, PBEsol and LAK (the meta-GGA of Lebeda, Aschebrock and Kümmel), all on one structure. The junction's potential comes from a slab of 162 atoms, with about 15 Å or more of each crystal, k-points that span 38 Å or more, a Gaussian smearing of 0.1 eV and no search for lower electronic states. Each crystal's potential comes from a bulk run of its own. The plane waves fade out smoothly around 510 eV in r²SCAN, 480 eV in PBEsol and 570 eV in LAK. The conductance per area, G, is averaged over the electrons' energies at 300 K, with the atoms at rest, and is summed over 1,356 inequivalent k-points in r²SCAN, which the program refined. With G₁ and G₂ the perfect crystals' ballistic conductances, the specific resistance is 1/G − (1/G₁ + 1/G₂)/2, a formula that takes the arriving electrons' directions to be randomised. 1 fΩ m² is 10⁻¹⁵ Ω m².", "adhesion": "The work of separation is the least that was found for a cut at the join, with the foreign atoms free to take any place on either face, so a fast crack may need more. The leads' atoms only relax after each such move, though that can rebuild a face. None comes from or goes to the bulk on parting, so the faces keep any vacancies of the join. The potentials relaxed 689 partings, and r²SCAN their best 6. Those came from two independent searches, whose works agreed within 0.01 J/m². They tried other places for the foreign atoms only in cuts that ran among them or within about a plane of the nearest, though then from any depth, and only relaxed the other cuts. Each half keeps the stack's plane lattice, and was shaken and relaxed by r²SCAN, with no other search for reconstructions. The energies are single points with 32 k-points and 0.15 eV of smearing, extrapolated to none, each with a search for lower electronic states, which tries other magnetic orders in r²SCAN only. PBEsol and RPBE use r²SCAN's structures, scaled evenly to their own mean volume of the two leads."}, "checks_and_errors": {"resistance": "This method missed its lab check. On sharp joins of 27 pairs of elemental metals, the main method differed from the resistances measured in cold, mostly sputtered multilayers by a factor of 1.8 on average, with 16 too high, and several off by over threefold. A magnet counted by a quarter of the sum of its two spins' resistances. Without the 4 pairs that mix most in those samples the mean factor was 1.6. Where two pairs' measurements differ by over 75%, it ordered them rightly 83% of the time. Through a layer of h-BN it was many orders of magnitude under the one measurement, whose transferred sheet may not have been in clean contact. We found no usable measurement for a conducting liner, a residue or a compound's join. As a second code, SIESTA with TBtrans repeated 88 of our smaller junctions in PBEsol, on the same structures and by the same formula. Of those, 53 had a liner or residue, and 81 were drawn at random. It gave no result on 2 more. It hadn't finished 2 more. Our DFT code's whole resistance differed from SIESTA's by a median 1.9%, and by at most 17%.", "adhesion": "Works of adhesion missed our lab check, on 12 similar pairs, nearly all with Cu. Clean cells at 0 K differed from the measurements, most of which were made hot, by 99% of their size on average (10 too high).", "our_tests_of_these_stacks": "In 12 stacks, longer leads with refined k-points moved the resistance by under 4%, but by 9% through graphene. In eight, denser k-points moved the work by under 1%. The structure is far less sure. Nearly tied forms have differed twofold in resistance. In ten such joins a repeat of 1.6 to 2 times the area, with nearly the same amount, changed the resistance by a median 11% and by up to 33%. It changed the work by a median 11% and by up to 43%, except that the weakest join's doubled. Those changes include any misses of the searches. In 12 drawn at random, a search of twice the effort from another seed ended over 0.01 J/m² lower twice and higher twice, by up to 0.09 J/m² (about 4% of a typical work). ", "limits": "A join with foreign atoms is in the lowest form that was found with the conductors' faces free to rearrange, and not as a process would leave it. Leads of one conductor are aligned or twinned, so their clean join has no ordinary grain boundary and little or no resistance, whereas two conductors' has its own. The repeat is too small for wide islands. Semilocal functionals can make an oxide or a halide conduct too well."}, "layers_in_r²SCAN": {"lower Mo": {"crystal": "bcc", "surface_cells": 8, "principal_strains_in_the_plane_percent": [0.0, 0.0], "strain_along_the_normal_percent": 0.0}, "H": {"atoms": {"H": 2}, "atoms_per_nm2": 3.6, "range_of_their_heights_A": 2.23}, "upper Mo": {"crystal": "bcc", "surface_cells": 8, "principal_strains_in_the_plane_percent": [0.0, 0.0], "strain_along_the_normal_percent": 0.0, "least_angle_between_its_closest_rows_and_those_of_the_crystal_below_deg": 0}, "the_conductor's_atoms_at_the_join_beyond_two_perfect_faces": 0}, "resistance": {"by_method": {"r²SCAN": {"specific_resistance_fOhm_m2": 0.107, "conductance_per_fOhm_m2": 1.029, "perfect_crystal's_ballistic_conductance_per_fOhm_m2": 1.16, "percent_of_channels_reflected": 11.0, "program's_estimate_of_the_k_sum's_error_in_the_conductance_percent": 0.5}, "PBEsol": {"specific_resistance_fOhm_m2": 0.0978, "conductance_per_fOhm_m2": 1.072, "perfect_crystal's_ballistic_conductance_per_fOhm_m2": 1.2, "percent_of_channels_reflected": 10.5, "program's_estimate_of_the_k_sum's_error_in_the_conductance_percent": 0.5}, "LAK": {"specific_resistance_fOhm_m2": 0.12, "conductance_per_fOhm_m2": 0.9843, "perfect_crystal's_ballistic_conductance_per_fOhm_m2": 1.12, "percent_of_channels_reflected": 11.8, "change_in_the_resistance_on_every_other_k_point_percent": -4.3}}, "range_across_methods_as_percent_of_their_mean": 20.9, "what_it_adds_to_a_via_of_10_by_10_nm_in_r²SCAN_ohm": 1.07}, "adhesion": {"the weakest cut": {"work_of_separation_J_m2": {"r²SCAN": 5.29, "PBEsol": 5.5, "RPBE": 4.56}, "H_atoms_on_each_half": {"lower": 0, "upper": 2}, "outer_layers_of_each_relaxed_half_ending_at_its_face": {"lower": "8 Mo / 8 Mo", "upper": "8 Mo / 8 Mo / 2 H"}, "work_functions_of_the_parted_faces_in_r²SCAN_eV": {"lower half": 4.58, "upper half": 4.62}}}, "other_low_forms": [{"r²SCAN_energy_over_the_given_form_J_m2": 0.004, "r²SCAN_specific_resistance_fOhm_m2": 0.11}, {"r²SCAN_energy_over_the_given_form_J_m2": 0.006, "r²SCAN_specific_resistance_fOhm_m2": 0.104}], "with_copper_for_comparison": {"Cu(111) | about 3 H atoms per nm² | Cu(111)": {"specific_resistance_fOhm_m2": {"r²SCAN": 0.0769, "PBEsol": 0.0709, "LAK": 0.0808}, "work_of_separation_J_m2": {"r²SCAN": 2.77, "PBEsol": 2.96, "RPBE": 1.95}}}, "bonds_and_charges_in_r²SCAN": {"H": {"its_atoms": {"H": {"atoms": 2, "mean_bader_charge_e": -0.56}}, "their_neighbours": {"H-H": {"shortest_A": 3.14}, "H-Mo": {"shortest_A": 1.84, "within_2.11_A": {"for_each_atom": 4.0, "mean_A": 1.84}}}, "the_leads'_atoms_within_its_range_of_heights": {"Mo": {"atoms": 8, "mean_bader_charge_e": 0.06}}, "the_leads'_atoms_that_it_touches_beyond_that_range": {"Mo": {"atoms": 4, "mean_bader_charge_e": 0.1}}}, "the leads' deeper relaxed planes": {"lower Mo": {"Mo": {"atoms": 16, "mean_bader_charge_e": 0.01}}, "upper Mo": {"Mo": {"atoms": 15, "mean_bader_charge_e": 0.02}}}, "net_bader_charge_e_per_nm2": {"H": -2.0}}, "notes": ["From the bottom up, the repeat's layers of atoms around the H are 8 Mo / 8 Mo / 1 H / 8 Mo + 1 H / 8 Mo / 8 Mo, with 2.2, 0.6, 1.7, 2.2 and 2.2 Å between their mean heights. The plane there that the fewest bonds between the leads' atoms cross has 99% as many as in the lower crystal, counting a bond as fading from 2.81 to 3.14 Å."], "structure": {"about": "The relaxed slab. Its first 16 atoms and its next 16 are perfect crystal, which the lower and the upper lead continue.", "cell_A": [[7.7178, 0.0, 0.0], [2.5726, 7.2764, 0.0], [0.0, 0.0, 34.0]], "atoms_A": [["Mo", 5.145, 3.638, 8.728], ["Mo", 5.145, 6.367, 8.728], ["Mo", 2.573, 1.819, 8.728], ["Mo", 2.573, 4.548, 8.728], ["Mo", 0.0, 0.0, 8.728], ["Mo", 7.718, 2.729, 8.728], ["Mo", 7.718, 5.457, 8.728], ["Mo", 5.145, 0.91, 8.728], ["Mo", 6.432, 4.548, 6.5], ["Mo", 3.859, 0.0, 6.5], ["Mo", 3.859, 2.729, 6.5], ["Mo", 3.859, 5.457, 6.5], ["Mo", 1.286, 0.91, 6.5], ["Mo", 1.286, 3.638, 6.5], ["Mo", 9.004, 6.367, 6.5], ["Mo", 6.432, 1.819, 6.5], ["Mo", 3.851, 0.01, 24.389], ["Mo", 6.424, 4.558, 24.389], ["Mo", 6.424, 1.829, 24.389], ["Mo", 8.996, 6.377, 24.389], ["Mo", 8.996, 3.648, 24.389], ["Mo", 1.278, 0.92, 24.389], ["Mo", 3.851, 5.467, 24.389], ["Mo", 3.851, 2.739, 24.389], ["Mo", 5.137, 0.92, 26.617], ["Mo", 7.71, 5.467, 26.617], ["Mo", 7.71, 2.739, 26.617], ["Mo", 7.71, 0.01, 26.617], ["Mo", 2.565, 4.558, 26.617], ["Mo", 2.565, 1.829, 26.617], ["Mo", 5.137, 6.377, 26.617], ["Mo", 5.137, 3.648, 26.617], ["Mo", 1.286, 0.916, 15.419], ["Mo", 1.288, 3.635, 15.425], ["Mo", 9.041, 6.314, 15.392], ["Mo", 6.462, 1.879, 15.404], ["Mo", 6.425, 4.552, 15.419], ["Mo", 6.365, 7.266, 15.404], ["Mo", 3.856, 2.733, 15.429], ["Mo", 3.86, 5.455, 15.426], ["Mo", 2.569, 1.823, 13.187], ["Mo", 2.579, 4.539, 13.187], ["Mo", 0.001, 0.003, 13.187], ["Mo", 7.721, 2.734, 13.182], ["Mo", 7.714, 5.458, 13.188], ["Mo", 5.146, 0.909, 13.178], ["Mo", 5.142, 3.643, 13.187], ["Mo", 5.138, 6.366, 13.181], ["Mo", 3.86, 2.727, 10.958], ["Mo", 3.858, 5.458, 10.955], ["Mo", 1.286, 0.91, 10.955], ["Mo", 1.286, 3.64, 10.955], ["Mo", 9.006, 6.364, 10.957], ["Mo", 6.432, 1.82, 10.957], ["Mo", 6.431, 4.548, 10.955], ["Mo", 3.858, 0.0, 10.957], ["Mo", 2.607, 4.497, 17.661], ["Mo", 2.571, 1.821, 17.674], ["Mo", 5.133, 6.37, 17.676], ["Mo", 5.142, 3.642, 17.675], ["Mo", 5.121, 0.942, 17.748], ["Mo", 7.645, 5.434, 17.661], ["Mo", 7.717, 2.741, 17.676], ["Mo", 0.045, 0.062, 17.659], ["Mo", 3.865, 5.464, 19.923], ["Mo", 3.852, 2.737, 19.931], ["Mo", 3.844, 0.008, 19.928], ["Mo", 6.421, 4.557, 19.923], ["Mo", 6.427, 1.835, 19.928], ["Mo", 8.987, 6.39, 19.989], ["Mo", 1.278, 3.634, 19.924], ["Mo", 1.28, 0.921, 19.922], ["Mo", 5.135, 6.376, 22.159], ["Mo", 5.137, 3.649, 22.157], ["Mo", 5.135, 0.922, 22.164], ["Mo", 7.707, 5.465, 22.165], ["Mo", 7.711, 2.74, 22.159], ["Mo", -0.004, 0.011, 22.165], ["Mo", 2.566, 4.555, 22.161], ["Mo", 2.565, 1.83, 22.157], ["H", 5.468, 0.452, 16.009], ["H", 9.317, 5.923, 18.24]]}, "run_times": ["r²SCAN relaxation of a bulk crystal, in our DFT code (1 atoms): 5 s on 8 vCPUs (AMD EPYC).", "r²SCAN relaxation of the bulk crystals on their common plane lattice, in our DFT code (1 atoms): 7 s on 8 vCPUs (AMD EPYC).", "search for the stack's forms with the learned potentials PET-MAD-XS and PET-MAD, 4 runs (82 atoms): 488 to 821 s each on 16 vCPUs (AMD EPYC, Intel Xeon).", "r²SCAN relaxation of the stack, in our DFT code, 13 runs (81 to 82 atoms): 231 to 623 s each on 16 vCPUs (AMD EPYC, AMD EPYC 9755, Intel Xeon, Intel Xeon 6975P-C, Intel Xeon Platinum 8488C).", "r²SCAN single point of a strained bulk crystal, in our DFT code (1 atoms): 11 s on 16 vCPUs (AMD EPYC).", "r²SCAN single point, in our DFT code, 5 runs (34 to 82 atoms): 554 to 3,779 s each on 16 vCPUs (AMD EPYC, AMD EPYC 9755, Intel Xeon, Intel Xeon 6975P-C).", "search for the weakest cut with the learned potentials PET-MAD-XS and PET-MAD, 2 runs (82 atoms): 143 to 183 s each on 16 vCPUs (Intel Xeon).", "r²SCAN relaxation of one of the parted halves, in our DFT code, 12 runs (33 to 49 atoms): 34 to 163 s each on 16 vCPUs (AMD EPYC, AMD EPYC 9755, AMD EPYC 9R45, Intel Xeon).", "PBEsol relaxation of a bulk crystal, in our DFT code (1 atoms): 5 s on 8 vCPUs (AMD EPYC).", "PBEsol single point, in our DFT code, 3 runs (34 to 82 atoms): 276 to 1,564 s each on 16 vCPUs (AMD EPYC, Intel Xeon).", "RPBE relaxation of a bulk crystal, in our DFT code (1 atoms): 5 s on 8 vCPUs (AMD EPYC).", "RPBE single point, in our DFT code, 3 runs (34 to 82 atoms): 232 to 714 s each on 16 vCPUs (Intel Xeon, Intel Xeon 6975P-C).", "r²SCAN transmission in our DFT code, 5 runs (162 atoms): 81 to 486 s each on one H100.", "PBEsol transmission in our DFT code, 2 runs (162 atoms): 90 to 495 s each on one H100.", "LAK transmission in our DFT code (162 atoms): 101 s on one H100."]}